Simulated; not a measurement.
{"material": "amorphous SiO₂/largely crystalline HfO₂ with an oxide layer of 50% Eu and 50% La", "family": "dipole layers between amorphous silica and largely crystalline hafnia", "design": {"dopant": "La", "codopant": "Eu", "share": 50}, "added_cations_1e14_per_cm2": {"Eu": 3.63, "La": 3.63}, "method": "Learned potentials made this structure. NEP89 quenched the two films, and PET-MAD relaxed them, and then, with every mass set to 25 u, melted the middle of the stack at 5000 K, held it at 3200 K for 4.5 ps, cooled it to 1400 K in 9 ps and then to 100 K, and relaxed it. r²SCAN in VASP at 420 eV (PAW, Γ point, dipole correction) then relaxed it for up to 12 steps, towards 0.12 eV/Å. Atoms tagged 0 stayed where the potentials put them, and those tagged 2 moved as one body. A threshold shift is the vacuum step of a blank, which is the same stack with a layer of HfO₂, less this stack's. The learned potential is poor for open 4f shells, so it melted Y in place of Eu, and only the DFT relaxation tells the two apart. There Eu is trivalent, with its 4f electrons held in the core, so their levels are left out of the gap. Our DFT code has no PAW file of Eu, Gd or Yb with 4f in the core, so VASP calculated these cells. The undoped ones are our DFT code's.", "check_against_measurements": "This method missed its check: for six elements, differences between mean shifts were 0.32 V off, where 0.25 was allowed and predicting no change gives 0.44. That supports a large change's direction, and not its size. The other quantities are unchecked. No measured shift was compared for Eu.", "limits": "There is no silicon channel, gate metal or fixed charge, and the layer was put at the interface by hand. The potentials have no explicit long-range electrostatics. PET-MAD's energies favour large dipoles more than r²SCAN's do, so it probably exaggerates differences between layers. The slab's free faces can set its gap. The melt's height is fixed by an assumed volume for each oxide, which the added thickness mostly repeats.", "note": "This is one small glass. Its step scatters from glass to glass by 0.6 to 1.2 V, depending on the layer, so only the mean of many is a prediction. A state's shares are of its weight inside VASP's PAW spheres, and another division would give other shares.", "zero_of_the_shifts": "The blank only adds HfO₂ to HfO₂, which should shift nothing, yet its vacuum step lies 0.26 ± 0.05 V from that of the stack with no layer, for an unknown cause. So the zero of these shifts is unsure by about that much, and those from the blank were mostly more negative than the measured ones.", "threshold_shift_of_all_cells_V": {"mean": -0.536, "standard_error": 0.068, "cells": 127, "mean_from_the_stack_with_no_layer": -0.275}, "r2SCAN": {"vacuum_step_hafnia_less_silica_eV": -0.342, "slab_gap_eV": 4.099, "highest_filled_state_shares": {"O": 0.87, "Si": 0.0, "Hf": 0.07, "La": 0.05, "Eu": 0.02}, "lowest_empty_state_shares": {"O": 0.15, "Si": 0.0, "Hf": 0.85, "La": 0.0, "Eu": 0.0}, "threshold_shift_V": -0.432, "largest_force_left_eV_per_angstrom": 0.169, "dopants": {"Eu": {"effective_coordination_number": 4.94, "oxygen_bond_angstrom": 2.279, "share_of_its_oxygens_on_Si": 0.28, "share_of_its_oxygens_on_Hf": 0.56}, "La": {"effective_coordination_number": 5.48, "oxygen_bond_angstrom": 2.456, "share_of_its_oxygens_on_Si": 0.27, "share_of_its_oxygens_on_Hf": 0.68}}, "Si_O_Si_bridges": 43, "oxygens_on_one_Si": 9, "O_O_bonds": 0}, "structure_from_the_learned_potentials": {"cell_angstrom": [10.5, 10.5, 30.0], "elements": "O O O O O O Si O O O O Si O Si O O O O O O Si Si O O O Si O O Si Si O O Si O O O Si Si O O O Si O Si O Si O O O O O Si Si Si O O Si Si O Si O Si O Si O O O Si O O O Si O O O Hf O O O Hf Hf Hf O O O Hf Hf O O O O O O O O O O O Hf O O Hf O Hf O Hf O O Hf Hf O O Hf O O Hf Hf Hf O O O O O Hf Hf Hf O O O O O O Hf O O O Hf Hf O O Hf Hf O O O O O O La O O La O La Eu O O O Eu Eu Eu La O O", "tags": "10001101011011010100010001101011110100110100101110011000110110110010001012112222121121221212222111111221211221212112211222212111121221121112221211111111111111111111", "positions_angstrom": [[0.824, 5.036, 13.667], [0.661, 9.747, 8.44], [6.392, 0.08, 6.175], [7.056, 6.276, 8.064], [9.479, 1.05, 11.973], [6.915, 4.612, 10.337], [3.548, 4.322, 8.686], [1.327, 0.472, 12.892], [1.014, 5.761, 5.817], [1.92, 9.303, 10.839], [8.889, 4.196, 12.403], [2.032, 4.522, 6.116], [5.004, 6.03, 12.036], [6.391, 9.469, 10.211], [0.21, 8.219, 6.322], [8.54, 2.121, 9.735], [8.786, 9.761, 7.164], [3.669, 5.449, 9.805], [6.623, 9.384, 8.589], [3.448, 2.837, 9.334], [7.683, 5.137, 8.995], [6.088, 7.242, 12.169], [4.848, 4.446, 7.717], [6.923, 8.059, 6.239], [3.56, 4.6, 5.464], [10.468, 6.152, 9.846], [6.834, 3.345, 14.426], [0.083, 6.417, 8.228], [1.571, 10.309, 9.65], [8.781, 2.547, 8.189], [8.32, 1.295, 14.389], [2.864, 4.504, 12.153], [1.188, 9.726, 13.961], [2.67, 7.025, 11.639], [0.452, 0.403, 6.061], [3.965, 5.852, 16.911], [10.4, 6.648, 6.618], [6.131, 1.59, 6.742], [0.75, 5.024, 10.708], [5.625, 1.041, 14.084], [1.228, 3.154, 5.667], [1.219, 4.425, 12.231], [7.602, 1.926, 7.301], [0.953, 1.858, 6.628], [0.176, 7.504, 10.675], [5.069, 4.354, 6.11], [8.851, 5.804, 10.079], [6.416, 7.911, 10.718], [7.074, 1.93, 12.058], [2.431, 1.623, 7.237], [10.278, 2.245, 7.682], [0.519, 1.39, 11.844], [8.167, 1.249, 11.078], [3.51, 1.493, 8.429], [5.62, 2.829, 5.79], [5.017, 1.381, 7.895], [6.96, 1.889, 13.707], [7.975, 5.121, 11.559], [8.871, 6.285, 6.132], [3.586, 5.726, 11.395], [0.905, 1.122, 10.292], [7.275, 6.494, 6.473], [7.451, 6.362, 12.449], [1.41, 7.998, 11.591], [2.263, 4.556, 7.728], [8.531, 4.134, 8.057], [7.746, 10.261, 10.652], [10.399, 9.663, 6.994], [6.222, 5.468, 5.718], [3.064, 0.186, 9.238], [1.01, 8.352, 13.092], [7.186, 9.444, 7.054], [2.412, 6.779, 18.783], [4.05, 10.211, 24.524], [0.47, 9.186, 20.942], [9.393, 7.82, 20.352], [9.287, 2.564, 22.522], [7.546, 7.77, 24.478], [7.552, 10.213, 24.527], [5.798, 3.812, 24.106], [5.802, 2.841, 20.351], [7.549, 1.153, 23.002], [9.343, 0.888, 19.135], [7.659, 4.641, 16.81], [4.048, 2.518, 24.474], [0.712, 10.437, 19.258], [4.053, 6.398, 23.001], [9.3, 0.034, 22.713], [2.448, 4.154, 18.711], [4.047, 4.961, 24.532], [5.54, 9.466, 19.144], [2.293, 2.558, 22.521], [0.553, 4.958, 24.536], [9.294, 7.812, 22.521], [5.802, 0.035, 22.709], [0.57, 10.436, 17.231], [2.216, 1.471, 18.801], [7.778, 3.795, 19.962], [2.258, 2.869, 20.314], [7.574, 6.636, 20.899], [0.292, 3.716, 20.087], [5.802, 9.063, 24.099], [5.795, 2.561, 22.518], [4.018, 5.434, 18.982], [7.548, 4.962, 24.536], [9.269, 2.431, 20.454], [7.849, 9.071, 20.028], [0.543, 2.516, 24.477], [9.296, 3.812, 24.111], [6.051, 7.902, 20.37], [5.801, 5.282, 22.717], [4.049, 1.447, 20.805], [7.549, 6.401, 23.006], [4.084, 6.948, 20.756], [10.36, 9.766, 14.872], [2.303, 9.06, 24.099], [0.553, 6.395, 23.004], [7.455, 0.158, 18.637], [5.602, 4.102, 18.625], [2.309, 7.807, 22.514], [7.542, 2.519, 24.479], [4.056, 7.768, 24.472], [9.301, 5.285, 22.724], [2.055, 7.881, 20.439], [4.049, 1.149, 22.999], [9.262, 0.706, 16.066], [0.55, 6.503, 20.852], [2.686, 9.44, 19.34], [0.646, 1.382, 20.898], [0.558, 7.766, 24.471], [7.423, 1.409, 20.861], [2.301, 5.28, 22.714], [9.3, 9.064, 24.104], [7.692, 1.548, 17.079], [0.261, 5.246, 16.565], [0.551, 10.207, 24.53], [7.4, 5.294, 18.608], [4.087, 0.376, 18.99], [4.064, 4.005, 20.627], [2.298, 0.032, 22.71], [0.548, 1.148, 23.004], [2.299, 3.811, 24.107], [0.22, 8.352, 18.778], [5.802, 7.81, 22.514], [3.272, 3.144, 15.863], [5.596, 8.289, 13.273], [8.358, 9.568, 17.165], [3.925, 0.249, 17.038], [9.214, 4.007, 14.938], [5.154, 10.159, 10.961], [5.773, 1.552, 18.775], [3.514, 8.16, 16.861], [2.651, 9.911, 14.668], [10.146, 7.953, 16.61], [2.212, 5.117, 15.608], [1.807, 7.415, 15.89], [0.032, 2.26, 15.845], [9.071, 6.434, 18.736], [4.496, 10.11, 13.01], [0.599, 5.383, 18.73], [2.136, 1.374, 16.331], [5.692, 2.937, 16.465], [5.877, 6.676, 18.796], [0.87, 2.876, 12.228]]}, "structure_after_r2SCAN": {"cell_angstrom": [10.5, 10.5, 30.0], "elements": "O O O O O O Si O O O O Si O Si O O O O O O Si Si O O O Si O O Si Si O O Si O O O Si Si O O O Si O Si O Si O O O O O Si Si Si O O Si Si O Si O Si O Si O O O Si O O O Si O O O Hf O O O Hf Hf Hf O O O Hf Hf O O O O O O O O O O O Hf O O Hf O Hf O Hf O O Hf Hf O O Hf O O Hf Hf Hf O O O O O Hf Hf Hf O O O O O O Hf O O O Hf Hf O O Hf Hf O O O O O O La O O La O La Eu O O O Eu Eu Eu La O O", "tags": "10001101011011010100010001101011110100110100101110011000110110110010001012112222121121221212222111111221211221212112211222212111121221121112221211111111111111111111", "positions_angstrom": [[0.776, 5.196, 13.46], [0.661, 9.747, 8.44], [6.392, 0.08, 6.175], [7.056, 6.276, 8.064], [9.48, 1.059, 11.953], [6.88, 4.642, 10.322], [3.548, 4.322, 8.686], [1.369, 0.483, 12.81], [1.014, 5.761, 5.817], [1.898, 9.274, 10.803], [8.889, 4.203, 12.306], [2.032, 4.522, 6.116], [5.002, 6.059, 12.024], [6.399, 9.481, 10.198], [0.21, 8.219, 6.322], [8.558, 2.11, 9.718], [8.786, 9.761, 7.164], [3.695, 5.471, 9.78], [6.623, 9.384, 8.589], [3.448, 2.837, 9.334], [7.683, 5.137, 8.995], [6.074, 7.28, 12.16], [4.848, 4.446, 7.717], [6.923, 8.059, 6.239], [3.56, 4.6, 5.464], [10.453, 6.13, 9.823], [6.727, 3.508, 14.191], [0.083, 6.417, 8.228], [1.57, 10.313, 9.642], [8.781, 2.547, 8.189], [8.233, 1.438, 14.268], [2.871, 4.485, 12.081], [1.118, 9.753, 13.892], [2.653, 7.013, 11.609], [0.452, 0.403, 6.061], [3.93, 6.086, 16.665], [10.4, 6.648, 6.618], [6.131, 1.59, 6.742], [0.769, 4.962, 10.578], [5.547, 1.169, 13.952], [1.228, 3.154, 5.667], [1.218, 4.441, 12.123], [7.602, 1.926, 7.301], [0.953, 1.858, 6.628], [0.152, 7.458, 10.686], [5.069, 4.354, 6.11], [8.834, 5.818, 10.063], [6.395, 7.925, 10.698], [7.038, 1.977, 11.931], [2.431, 1.623, 7.237], [10.278, 2.245, 7.682], [0.513, 1.415, 11.809], [8.169, 1.243, 11.05], [3.51, 1.493, 8.429], [5.62, 2.829, 5.79], [5.017, 1.381, 7.895], [6.883, 2.013, 13.575], [7.935, 5.148, 11.54], [8.871, 6.285, 6.132], [3.596, 5.729, 11.37], [0.906, 1.137, 10.261], [7.275, 6.494, 6.473], [7.446, 6.401, 12.437], [1.389, 7.978, 11.574], [2.263, 4.556, 7.728], [8.531, 4.134, 8.057], [7.767, 10.241, 10.649], [10.399, 9.663, 6.994], [6.222, 5.468, 5.718], [3.064, 0.186, 9.238], [0.964, 8.365, 13.054], [7.186, 9.444, 7.054], [2.356, 7.003, 18.526], [3.996, 10.446, 24.199], [0.411, 9.432, 20.656], [9.321, 8.089, 20.066], [9.232, 2.8, 22.198], [7.492, 8.006, 24.154], [7.498, 10.449, 24.202], [5.743, 4.048, 23.782], [5.738, 3.089, 20.063], [7.495, 1.389, 22.677], [9.303, 1.108, 18.866], [7.56, 4.933, 16.576], [3.994, 2.754, 24.149], [0.664, 10.67, 18.988], [3.998, 6.634, 22.676], [9.245, 0.27, 22.388], [2.416, 4.373, 18.404], [3.992, 5.197, 24.207], [5.48, 9.74, 18.932], [2.238, 2.794, 22.196], [0.498, 5.193, 24.211], [9.24, 8.047, 22.196], [5.747, 0.271, 22.384], [0.479, 10.659, 16.988], [2.175, 1.692, 18.505], [7.753, 4.026, 19.671], [2.214, 3.091, 20.016], [7.51, 6.86, 20.58], [0.264, 3.92, 19.826], [5.748, 9.299, 23.774], [5.741, 2.797, 22.194], [3.955, 5.687, 18.723], [7.493, 5.198, 24.211], [9.224, 2.662, 20.149], [7.775, 9.32, 19.787], [0.488, 2.751, 24.152], [9.242, 4.048, 23.786], [5.995, 8.15, 20.079], [5.747, 5.518, 22.392], [3.988, 1.683, 20.515], [7.495, 6.637, 22.682], [4.03, 7.172, 20.464], [10.233, 9.907, 14.681], [2.249, 9.296, 23.774], [0.499, 6.631, 22.679], [7.367, 0.432, 18.439], [5.559, 4.384, 18.409], [2.254, 8.043, 22.19], [7.488, 2.755, 24.154], [4.002, 8.004, 24.147], [9.246, 5.521, 22.399], [1.984, 8.128, 20.15], [3.995, 1.385, 22.674], [9.202, 0.902, 15.935], [0.472, 6.765, 20.566], [2.633, 9.674, 19.065], [0.603, 1.606, 20.594], [0.503, 8.002, 24.146], [7.364, 1.637, 20.526], [2.247, 5.516, 22.389], [9.246, 9.3, 23.779], [7.673, 1.822, 16.905], [0.081, 5.442, 16.289], [0.496, 10.443, 24.205], [7.318, 5.567, 18.377], [4.025, 0.613, 18.721], [3.991, 4.231, 20.344], [2.243, 0.268, 22.385], [0.494, 1.383, 22.679], [2.244, 4.047, 23.782], [0.18, 8.578, 18.518], [5.748, 8.046, 22.19], [3.27, 3.35, 15.609], [5.566, 8.361, 13.222], [8.255, 9.806, 16.987], [3.911, 0.417, 16.782], [9.118, 4.167, 14.806], [5.152, 10.212, 10.875], [5.669, 1.823, 18.489], [3.396, 8.416, 16.645], [2.574, 9.933, 14.62], [9.948, 8.105, 16.393], [2.136, 5.318, 15.41], [1.63, 7.617, 15.734], [-0.032, 2.459, 15.624], [8.967, 6.742, 18.43], [4.39, 10.199, 12.922], [0.515, 5.622, 18.478], [2.095, 1.551, 16.033], [5.59, 3.228, 16.243], [5.806, 6.952, 18.506], [0.876, 2.893, 12.21]]}, "run_times": ["melt and quench of 2 cells with the learned potential PET-MAD, 64 runs (164 atoms): 2,066 to 4,894 s each on 4 vCPUs (AMD EPYC, Intel Xeon).", "r²SCAN relaxation in VASP, 127 runs (164 atoms): 2,316 to 6,812 s each on 16 vCPUs (AMD EPYC, Intel Xeon).", "HSE06 single point in VASP, 4 runs (164 atoms): 1,960 to 2,099 s each on 16 vCPUs (AMD EPYC)."]}